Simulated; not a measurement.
{"formula": "ScV2O6", "space_group": "Cm", "property": "a calculation that gave no result", "of": {"calculation": "the phonons' Boltzmann equation", "settings": {"functional": "r2SCAN+U", "temperature": 300, "grain": 100}}, "method": {"name": "the phonons' Boltzmann equation, for the crystal as relaxed in r²SCAN+U (U = 1 eV on V)", "program": "dft"}, "notes": ["The remaining notes are on the crystal's structure and ground state.", "r²SCAN+U can choose the wrong magnetic order, or give one to a crystal that really has none.", "A U can give moments to a compound with one d electron that really has none, as it does the metal SrVO₃, and VO₂, whose ions really pair."], "structure": {"cell": {"a": 9.473, "b": 3.617, "c": 6.552, "beta": 115.88}, "sites": [["Sc", "2a", 0, 0, 0], ["V", "2a", 0.1463, 0, 0.6026], ["V", "2a", 0.7835, 0, 0.3406], ["O", "2a", 0.2289, 0, 0.3635], ["O", "2a", 0.304, 0, 0.8501], ["O", "2a", 0.6087, 0, 0.0609], ["O", "2a", 0.6545, 0, 0.5391], ["O", "2a", 0.9271, 0, 0.2522], ["O", "2a", 0.9847, 0, 0.6646]], "relaxed_in": "r²SCAN+U (U = 1 eV on V)", "starting_structure": "a calculated one from the Alexandria database"}, "ground_state": {"method": "r²SCAN+U", "program": "dft", "energy_above_hull_meV_per_atom": 54, "magnetic_order": "antiferromagnetic"}, "notes_on_the_results": {"notes": ["The conductivity isn't settled, since in 1 of the first 2 pairs of displaced supercells the electrons settled with other magnetic moments than the crystal's at rest."]}, "run_times": {"this_calculation": ["Drawing of randomly displaced supercells: 2 s on 4 vCPUs (AMD EPYC).", "r²SCAN+U single point, 4 runs (spin-polarised): from 31 s (54 atoms, 12 k-points) to 1.8 min (90 atoms, 9 k-points) on 16 vCPUs (AMD EPYC), summing to 4.5 min.", "Together these used 72 vCPU-minutes."]}}